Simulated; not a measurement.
{"formula": "C10H10CaO8S2", "space_group": "P-1", "property": "electric field gradients and quadrupole couplings", "method": {"name": "r²SCAN+rVV10", "program": "dft", "known_error": "In our tests on 74 crystals, 83 quadrupole couplings of various elements lay typically 10% from the measured ones, and within 25% four times in five, though small ones can be far off."}, "notes": ["The gradients are for atoms at rest. Vzz is the tensor's principal value of largest size. A coupling is the size of eQVzz/h, for the isotope's tabulated quadrupole moment Q (Stone, IAEA, INDC(NDS)-0833, 2021). A site's number counts its element's sites in the structure's order.", "Our tests had no ²H. Where water or a CH₃, NH₃ or NH₄ group turns, a measured coupling is an average, and can be far smaller.", "The remaining notes are on the crystal's structure and ground state.", "The gap in r²SCAN+rVV10 is typically 20 to 30% too narrow, by our tests."], "caution": "Some of these results are doubtful; see the notes after them.", "values": {"sites": {"Ca": {"Vzz_1e21_V_per_m2": -1.63, "asymmetry": 0.88, "isotope": "43Ca", "quadrupole_coupling_size_MHz": 1.6, "highest_NQR_line_MHz": 0.315}, "H1": {"Vzz_1e21_V_per_m2": 3.68, "asymmetry": 0.12, "isotope": "2H", "quadrupole_coupling_size_MHz": 0.254, "highest_NQR_line_MHz": 0.198}, "H2": {"Vzz_1e21_V_per_m2": 2.85, "asymmetry": 0.06, "isotope": "2H", "quadrupole_coupling_size_MHz": 0.197, "highest_NQR_line_MHz": 0.151}, "H3": {"Vzz_1e21_V_per_m2": 3.47, "asymmetry": 0.14, "isotope": "2H", "quadrupole_coupling_size_MHz": 0.24, "highest_NQR_line_MHz": 0.188}, "H4": {"Vzz_1e21_V_per_m2": 2.87, "asymmetry": 0.08, "isotope": "2H", "quadrupole_coupling_size_MHz": 0.198, "highest_NQR_line_MHz": 0.153}, "H5": {"Vzz_1e21_V_per_m2": 2.86, "asymmetry": 0.06, "isotope": "2H", "quadrupole_coupling_size_MHz": 0.198, "highest_NQR_line_MHz": 0.151}, "H6": {"Vzz_1e21_V_per_m2": 3.6, "asymmetry": 0.14, "isotope": "2H", "quadrupole_coupling_size_MHz": 0.249, "highest_NQR_line_MHz": 0.195}, "H7": {"Vzz_1e21_V_per_m2": 2.82, "asymmetry": 0.06, "isotope": "2H", "quadrupole_coupling_size_MHz": 0.195, "highest_NQR_line_MHz": 0.149}, "H8": {"Vzz_1e21_V_per_m2": 2.86, "asymmetry": 0.05, "isotope": "2H", "quadrupole_coupling_size_MHz": 0.198, "highest_NQR_line_MHz": 0.151}, "H9": {"Vzz_1e21_V_per_m2": 2.9, "asymmetry": 0.08, "isotope": "2H", "quadrupole_coupling_size_MHz": 0.201, "highest_NQR_line_MHz": 0.154}, "H10": {"Vzz_1e21_V_per_m2": 3.64, "asymmetry": 0.13, "isotope": "2H", "quadrupole_coupling_size_MHz": 0.252, "highest_NQR_line_MHz": 0.197}, "C1": {"Vzz_1e21_V_per_m2": -2.08, "asymmetry": 0.09}, "C2": {"Vzz_1e21_V_per_m2": 2.43, "asymmetry": 0.32}, "C3": {"Vzz_1e21_V_per_m2": 3.45, "asymmetry": 0.16}, "C4": {"Vzz_1e21_V_per_m2": 3.25, "asymmetry": 0.3}, "C5": {"Vzz_1e21_V_per_m2": 3.09, "asymmetry": 0.19}, "C6": {"Vzz_1e21_V_per_m2": 3.39, "asymmetry": 0.14}, "C7": {"Vzz_1e21_V_per_m2": 3.11, "asymmetry": 0.19}, "C8": {"Vzz_1e21_V_per_m2": -2.07, "asymmetry": 0.06}, "C9": {"Vzz_1e21_V_per_m2": 3.29, "asymmetry": 0.3}, "C10": {"Vzz_1e21_V_per_m2": 2.44, "asymmetry": 0.36}, "O1": {"Vzz_1e21_V_per_m2": 12.8, "asymmetry": 0.02, "Vzz_axis": "towards a neighbouring S", "isotope": "17O", "quadrupole_coupling_size_MHz": 7.93, "highest_NQR_line_MHz": 2.38}, "O2": {"Vzz_1e21_V_per_m2": -13.6, "asymmetry": 0.81, "Vzz_axis": "at 88° to the line to its nearest atom, an H", "isotope": "17O", "quadrupole_coupling_size_MHz": 8.42, "highest_NQR_line_MHz": 2.3}, "O3": {"Vzz_1e21_V_per_m2": 12.5, "asymmetry": 0.1, "Vzz_axis": "towards a neighbouring S", "isotope": "17O", "quadrupole_coupling_size_MHz": 7.73, "highest_NQR_line_MHz": 2.31}, "O4": {"Vzz_1e21_V_per_m2": 12.4, "asymmetry": 0.06, "Vzz_axis": "towards a neighbouring S", "isotope": "17O", "quadrupole_coupling_size_MHz": 7.68, "highest_NQR_line_MHz": 2.3}, "O5": {"Vzz_1e21_V_per_m2": 12.4, "asymmetry": 0.09, "Vzz_axis": "towards a neighbouring S", "isotope": "17O", "quadrupole_coupling_size_MHz": 7.65, "highest_NQR_line_MHz": 2.29}, "O6": {"Vzz_1e21_V_per_m2": 12.5, "asymmetry": 0.1, "Vzz_axis": "towards a neighbouring S", "isotope": "17O", "quadrupole_coupling_size_MHz": 7.74, "highest_NQR_line_MHz": 2.32}, "O7": {"Vzz_1e21_V_per_m2": -13.8, "asymmetry": 0.81, "Vzz_axis": "at 89° to the line to its nearest atom, an H", "isotope": "17O", "quadrupole_coupling_size_MHz": 8.52, "highest_NQR_line_MHz": 2.33}, "O8": {"Vzz_1e21_V_per_m2": 12.5, "asymmetry": 0.1, "Vzz_axis": "towards a neighbouring S", "isotope": "17O", "quadrupole_coupling_size_MHz": 7.76, "highest_NQR_line_MHz": 2.32}, "S1": {"Vzz_1e21_V_per_m2": -2.03, "asymmetry": 0.79, "isotope": "33S", "quadrupole_coupling_size_MHz": 3.4, "highest_NQR_line_MHz": 1.87}, "S2": {"Vzz_1e21_V_per_m2": -1.99, "asymmetry": 0.25, "isotope": "33S", "quadrupole_coupling_size_MHz": 3.34, "highest_NQR_line_MHz": 1.69}}}, "structure": {"cell": {"a": 7.77, "b": 8.064, "c": 11.219, "alpha": 73.62, "beta": 82.95, "gamma": 84.25}, "sites": [["Ca", "2i", 0.2263, 0.2418, 0.0031], ["H", "2i", 0.0414, 0.9104, 0.1283], ["H", "2i", 0.0499, 0.7803, 0.6905], ["H", "2i", 0.067, 0.9234, 0.8541], ["H", "2i", 0.1438, 0.7676, 0.3099], ["H", "2i", 0.155, 0.9166, 0.4694], ["H", "2i", 0.3379, 0.5974, 0.8707], ["H", "2i", 0.3624, 0.2944, 0.6878], ["H", "2i", 0.3785, 0.4518, 0.4621], ["H", "2i", 0.4629, 0.2984, 0.3042], ["H", "2i", 0.503, 0.4687, 0.8674], ["C", "2i", 0.0204, 0.4476, 0.3467], ["C", "2i", 0.0297, 0.5405, 0.4363], ["C", "2i", 0.0442, 0.7134, 0.6201], ["C", "2i", 0.0959, 0.7063, 0.4052], ["C", "2i", 0.1031, 0.7901, 0.4949], ["C", "2i", 0.4023, 0.225, 0.618], ["C", "2i", 0.412, 0.3136, 0.4904], ["C", "2i", 0.442, 0.0492, 0.654], ["C", "2i", 0.4608, 0.227, 0.4014], ["C", "2i", 0.4953, 0.9535, 0.5649], ["O", "2i", 0.0161, 0.3055, 0.8585], ["O", "2i", 0.0516, 0.03, 0.1279], ["O", "2i", 0.0736, 0.4058, 0.1246], ["O", "2i", 0.2762, 0.5758, 0.1843], ["O", "2i", 0.2738, 0.8241, 0.8308], ["O", "2i", 0.3654, 0.0743, 0.8802], ["O", "2i", 0.377, 0.475, 0.8858], ["O", "2i", 0.4227, 0.1568, 0.1507], ["S", "2i", 0.0971, 0.536, 0.188], ["S", "2i", 0.4135, 0.9407, 0.8154]], "relaxed_in": "r²SCAN+rVV10", "starting_structure": "a measured one from the Crystallography Open Database"}, "ground_state": {"method": "r²SCAN+rVV10", "program": "dft", "energy_above_hull_meV_per_atom": 166, "magnetic_order": "none"}, "notes_on_the_results": {"notes": ["By Löwdin's projections, O1's p orbital along the axis of Vzz holds 1.45 electrons, and the two across it 1.78 each on average; O2's p orbital along the axis of Vzz holds 1.93 electrons, and the two across it 1.57 each on average; O7's p orbital along the axis of Vzz holds 1.94 electrons, and the two across it 1.58 each on average. These counts move charge from anions to cations, so they compare only between sites with like neighbours, and to about 0.03 electron. In our tests such counts followed large changes of a gradient, but not always those of about 10%.", "Where the asymmetry is near 1, Vzz's sign and axis say little."]}, "run_times": {"this_property": ["r²SCAN+rVV10 single point with electric field gradients (62 atoms, 72 k-points): 29 s on 16 vCPUs (AMD EPYC).", "r²SCAN+rVV10 single point (62 atoms, 72 k-points): 48 s on 16 vCPUs (AMD EPYC).", "Together these used 21 vCPU-minutes."]}}